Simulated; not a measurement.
{"material": "amorphous Sc₀.₇Y₀.₃O₁.₅ on GaN", "family": "amorphous insulators on GaN and silicon carbide", "design": {"channel": "GaN", "host": "Sc", "guest": "Y", "share": 0.3, "nitrogen": 0}, "what": "one periodic stack of amorphous Sc₀.₇Y₀.₃O₁.₅ and GaN(0001), with two interfaces", "formula": "Ga120Sc31Y13H18N120O75", "method": "Quenched from the melt with the learned potential PET-MAD, and partly relaxed in r²SCAN with the channel's inner planes held. The barriers use this stack's line-up, HSE06 edges for the channel, and dielectric-dependent PBE0 edges for the vibrating glass. The channel is two mirrored halves, whose backs are capped with hydrogen and face each other across a gap.", "check_against_measurements": {"summary": "Barriers for holes were compared with 18 photoemission values from three groups, mostly of simple oxides on GaN. A change of insulator within one group's values was 0.63 eV off, against 1.03 eV for predicting no change, but among the metal oxides alone it was hardly better than predicting no change. Barriers for electrons failed the same check (1.6 eV off, no better than no change), and oxynitrides, the interface's own dipole and the other properties are unchecked.", "properties": {"barrier for holes": {"bar": "missed, with an error in a change of 0.63 eV, where 0.5 was allowed and predicting no change gives 1.03", "least_change_taken_as_resolved": "0.65 eV"}}, "failed": {"barrier for electrons": "an error in a change of 1.63 eV, against a bar of 0.50 and 1.60 for predicting no change"}}, "known_limit": "Against 12 measured cases on GaN and SiC, ten of this method's conduction edges were within about 0.8 eV, as often high as low. MgO's was about 3 eV too low, and that of an oxide of Al and Ti 1.5 eV too high. So a change in the barrier for electrons between insulators was no better than predicting none.", "caveats": ["By our own rule, a cell is partly crystallised if its cations' strongest Bragg peak is over half a perfect crystal's. Glassy ones have 0.15 to 0.4 of it, and some lie between.", "The hybrid's gaps of these glasses can miss those of real films by about 2 eV either way. Silica's is 9.9 eV against a measured 8.9 (Afanas'ev and Stesmans, 2000), and MgO's barriers on GaN are 2.3 eV for holes and 0.1 for electrons, against a measured 1.2 and 2.8 (Supardan and colleagues, 2019)."], "quench_ps": 13.8, "partly_crystallised": false, "strongest_bragg_peak_of_the_cations": 0.205, "barriers_ev": {"electrons": 1.242, "holes": 1.428}, "r2scan_gap_at_one_k_point_ev": 2.418, "largest_force_left_ev_angstrom": 0.05, "structure_from_learned_potential": {"lattice_angstrom": [[9.567, 5.524, 0.0], [-9.567, 5.524, 0.0], [0.0, 0.0, 47.559]], "sites_fractional": [["Ga", 0.005, 0.5027, 0.5898], ["Ga", 0.1675, 0.8329, 0.5876], ["Ga", 0.0031, 0.0043, 0.5909], ["Ga", 0.1665, 0.3338, 0.5875], ["Ga", 0.3407, 0.6698, 0.5889], ["Ga", 0.333, 0.1692, 0.5885], ["Ga", 0.5008, 0.4988, 0.5914], ["Ga", 0.671, 0.8374, 0.5917], ["Ga", 0.4991, 0.0024, 0.5915], ["Ga", 0.6666, 0.3341, 0.5884], ["Ga", 0.8395, 0.6701, 0.592], ["Ga", 0.833, 0.1678, 0.5895], ["N", 0.1713, 0.6664, 0.5757], ["N", 0.3347, 0.0028, 0.5762], ["N", 0.1668, 0.1671, 0.5754], ["N", 0.3376, 0.5007, 0.5761], ["N", 0.5063, 0.8389, 0.5771], ["N", 0.5005, 0.3349, 0.5759], ["N", 0.6693, 0.6686, 0.5786], ["N", 0.8349, 0.0011, 0.5769], ["N", 0.6654, 0.1659, 0.5764], ["N", 0.8369, 0.5029, 0.5771], ["N", 1.0, 0.8366, 0.5765], ["N", 0.9986, 0.3344, 0.5758], ["Ga", 0.1673, 0.6661, 0.535], ["Ga", 0.3343, 0.0007, 0.5353], ["Ga", 0.1663, 0.166, 0.5349], ["Ga", 0.3347, 0.5003, 0.5353], ["Ga", 0.5016, 0.8347, 0.5358], ["Ga", 0.4999, 0.3339, 0.5351], ["Ga", 0.6671, 0.667, 0.5366], ["Ga", 0.8334, 0.9997, 0.5358], ["Ga", 0.6661, 0.1659, 0.5355], ["Ga", 0.8341, 0.501, 0.5357], ["Ga", 0.9992, 0.8338, 0.5356], ["Ga", 0.9993, 0.3334, 0.5351], ["N", 0.0, 0.5, 0.5219], ["N", 0.1667, 0.8333, 0.5219], ["N", 0.0, 0.0, 0.5219], ["N", 0.1667, 0.3333, 0.5219], ["N", 0.3333, 0.6667, 0.5219], ["N", 0.3333, 0.1667, 0.5219], ["N", 0.5, 0.5, 0.5219], ["N", 0.6667, 0.8333, 0.5219], ["N", 0.5, 0.0, 0.5219], ["N", 0.6667, 0.3333, 0.5219], ["N", 0.8333, 0.6667, 0.5219], ["N", 0.8333, 0.1667, 0.5219], ["Ga", 0.0, 0.5, 0.4807], ["Ga", 0.1667, 0.8333, 0.4807], ["Ga", 0.0, 0.0, 0.4807], ["Ga", 0.1667, 0.3333, 0.4807], ["Ga", 0.3333, 0.6667, 0.4807], ["Ga", 0.3333, 0.1667, 0.4807], ["Ga", 0.5, 0.5, 0.4807], ["Ga", 0.6667, 0.8333, 0.4807], ["Ga", 0.5, 0.0, 0.4807], ["Ga", 0.6667, 0.3333, 0.4807], ["Ga", 0.8333, 0.6667, 0.4807], ["Ga", 0.8333, 0.1667, 0.4807], ["N", 0.1667, 0.6667, 0.4673], ["N", 0.3333, 1.0, 0.4673], ["N", 0.1667, 0.1667, 0.4673], ["N", 0.3333, 0.5, 0.4673], ["N", 0.5, 0.8333, 0.4673], ["N", 0.5, 0.3333, 0.4673], ["N", 0.6667, 0.6667, 0.4673], ["N", 0.8333, 1.0, 0.4673], ["N", 0.6667, 0.1667, 0.4673], ["N", 0.8333, 0.5, 0.4673], ["N", 0.0, 0.8333, 0.4673], ["N", 1.0, 0.3333, 0.4673], ["Ga", 0.1667, 0.6667, 0.4261], ["Ga", 0.3333, 1.0, 0.4261], ["Ga", 0.1667, 0.1667, 0.4261], ["Ga", 0.3333, 0.5, 0.4261], ["Ga", 0.5, 0.8333, 0.4261], ["Ga", 0.5, 0.3333, 0.4261], ["Ga", 0.6667, 0.6667, 0.4261], ["Ga", 0.8333, 1.0, 0.4261], ["Ga", 0.6667, 0.1667, 0.4261], ["Ga", 0.8333, 0.5, 0.4261], ["Ga", 0.0, 0.8333, 0.4261], ["Ga", 1.0, 0.3333, 0.4261], ["N", 0.0, 0.5, 0.4127], ["N", 0.1667, 0.8333, 0.4127], ["N", 0.0, 0.0, 0.4127], ["N", 0.1667, 0.3333, 0.4127], ["N", 0.3333, 0.6667, 0.4127], ["N", 0.3333, 0.1667, 0.4127], ["N", 0.5, 0.5, 0.4127], ["N", 0.6667, 0.8333, 0.4127], ["N", 0.5, 0.0, 0.4127], ["N", 0.6667, 0.3333, 0.4127], ["N", 0.8333, 0.6667, 0.4127], ["N", 0.8333, 0.1667, 0.4127], ["Ga", 0.0, 0.5, 0.3715], ["Ga", 0.1667, 0.8333, 0.3715], ["Ga", 0.0, 0.0, 0.3715], ["Ga", 0.1667, 0.3333, 0.3715], ["Ga", 0.3333, 0.6667, 0.3715], ["Ga", 0.3333, 0.1667, 0.3715], ["Ga", 0.5, 0.5, 0.3715], ["Ga", 0.6667, 0.8333, 0.3715], ["Ga", 0.5, 0.0, 0.3715], ["Ga", 0.6667, 0.3333, 0.3715], ["Ga", 0.8333, 0.6667, 0.3715], ["Ga", 0.8333, 0.1667, 0.3715], ["N", 0.1667, 0.6667, 0.3581], ["N", 0.3333, 1.0, 0.3581], ["N", 0.1667, 0.1667, 0.3581], ["N", 0.3333, 0.5, 0.3581], ["N", 0.5, 0.8333, 0.3581], ["N", 0.5, 0.3333, 0.3581], ["N", 0.6667, 0.6667, 0.3581], ["N", 0.8333, 1.0, 0.3581], ["N", 0.6667, 0.1667, 0.3581], ["N", 0.8333, 0.5, 0.3581], ["N", 0.0, 0.8333, 0.3581], ["N", 1.0, 0.3333, 0.3581], ["H", 0.3333, 1.0, 0.3366], ["H", 0.1667, 0.1667, 0.3366], ["H", 0.3333, 0.5, 0.3366], ["H", 0.5, 0.8333, 0.3366], ["H", 0.6667, 0.6667, 0.3366], ["H", 0.6667, 0.1667, 0.3366], ["H", 0.8333, 0.5, 0.3366], ["H", 0.0, 0.8333, 0.3366], ["H", 1.0, 0.3333, 0.3366], ["Ga", 0.0032, 0.4963, 0.0006], ["Ga", 0.1607, 0.8355, 0.9995], ["Ga", 0.9929, 0.9971, 0.0015], ["Ga", 0.1701, 0.3332, 0.9999], ["Ga", 0.3314, 0.6676, 1.0], ["Ga", 0.3329, 0.1646, 0.0025], ["Ga", 0.498, 0.501, 0.9998], ["Ga", 0.6657, 0.8327, 0.9998], ["Ga", 0.4957, 0.9981, 0.9987], ["Ga", 0.6689, 0.3322, 0.9994], ["Ga", 0.8306, 0.6608, 0.9988], ["Ga", 0.8316, 0.1625, 0.9998], ["N", 0.1643, 0.6683, 0.0131], ["N", 0.3314, 0.9968, 0.0141], ["N", 0.1646, 0.1646, 0.014], ["N", 0.3336, 0.5019, 0.0138], ["N", 0.4994, 0.8339, 0.0129], ["N", 0.5028, 0.3355, 0.0131], ["N", 0.6662, 0.6652, 0.013], ["N", 0.8279, 0.9981, 0.0146], ["N", 0.6647, 0.1641, 0.0127], ["N", 0.8349, 0.4972, 0.0132], ["N", 0.9926, 0.8288, 0.0135], ["N", 0.9994, 0.3282, 0.0136], ["Ga", 0.1665, 0.6672, 0.0543], ["Ga", 0.3333, 0.9989, 0.0548], ["Ga", 0.1662, 0.1667, 0.0548], ["Ga", 0.3336, 0.5004, 0.0546], ["Ga", 0.5002, 0.8337, 0.0541], ["Ga", 0.5012, 0.3343, 0.0545], ["Ga", 0.6671, 0.6667, 0.0542], ["Ga", 0.8324, 0.9998, 0.055], ["Ga", 0.6663, 0.1661, 0.0541], ["Ga", 0.8336, 0.4998, 0.0543], ["Ga", 0.999, 0.8323, 0.0545], ["Ga", 0.9999, 0.3323, 0.0545], ["N", 0.0, 0.5, 0.0681], ["N", 0.1667, 0.8333, 0.0681], ["N", 0.0, 0.0, 0.0681], ["N", 0.1667, 0.3333, 0.0681], ["N", 0.3333, 0.6667, 0.0681], ["N", 0.3333, 0.1667, 0.0681], ["N", 0.5, 0.5, 0.0681], ["N", 0.6667, 0.8333, 0.0681], ["N", 0.5, 0.0, 0.0681], ["N", 0.6667, 0.3333, 0.0681], ["N", 0.8333, 0.6667, 0.0681], ["N", 0.8333, 0.1667, 0.0681], ["Ga", 0.0, 0.5, 0.1092], ["Ga", 0.1667, 0.8333, 0.1092], ["Ga", 0.0, 0.0, 0.1092], ["Ga", 0.1667, 0.3333, 0.1092], ["Ga", 0.3333, 0.6667, 0.1092], ["Ga", 0.3333, 0.1667, 0.1092], ["Ga", 0.5, 0.5, 0.1092], ["Ga", 0.6667, 0.8333, 0.1092], ["Ga", 0.5, 0.0, 0.1092], ["Ga", 0.6667, 0.3333, 0.1092], ["Ga", 0.8333, 0.6667, 0.1092], ["Ga", 0.8333, 0.1667, 0.1092], ["N", 0.1667, 0.6667, 0.1227], ["N", 0.3333, 1.0, 0.1227], ["N", 0.1667, 0.1667, 0.1227], ["N", 0.3333, 0.5, 0.1227], ["N", 0.5, 0.8333, 0.1227], ["N", 0.5, 0.3333, 0.1227], ["N", 0.6667, 0.6667, 0.1227], ["N", 0.8333, 1.0, 0.1227], ["N", 0.6667, 0.1667, 0.1227], ["N", 0.8333, 0.5, 0.1227], ["N", 0.0, 0.8333, 0.1227], ["N", 1.0, 0.3333, 0.1227], ["Ga", 0.1667, 0.6667, 0.1638], ["Ga", 0.3333, 1.0, 0.1638], ["Ga", 0.1667, 0.1667, 0.1638], ["Ga", 0.3333, 0.5, 0.1638], ["Ga", 0.5, 0.8333, 0.1638], ["Ga", 0.5, 0.3333, 0.1638], ["Ga", 0.6667, 0.6667, 0.1638], ["Ga", 0.8333, 1.0, 0.1638], ["Ga", 0.6667, 0.1667, 0.1638], ["Ga", 0.8333, 0.5, 0.1638], ["Ga", 0.0, 0.8333, 0.1638], ["Ga", 1.0, 0.3333, 0.1638], ["N", 0.0, 0.5, 0.1773], ["N", 0.1667, 0.8333, 0.1773], ["N", 0.0, 0.0, 0.1773], ["N", 0.1667, 0.3333, 0.1773], ["N", 0.3333, 0.6667, 0.1773], ["N", 0.3333, 0.1667, 0.1773], ["N", 0.5, 0.5, 0.1773], ["N", 0.6667, 0.8333, 0.1773], ["N", 0.5, 0.0, 0.1773], ["N", 0.6667, 0.3333, 0.1773], ["N", 0.8333, 0.6667, 0.1773], ["N", 0.8333, 0.1667, 0.1773], ["Ga", 0.0, 0.5, 0.2184], ["Ga", 0.1667, 0.8333, 0.2184], ["Ga", 0.0, 0.0, 0.2184], ["Ga", 0.1667, 0.3333, 0.2184], ["Ga", 0.3333, 0.6667, 0.2184], ["Ga", 0.3333, 0.1667, 0.2184], ["Ga", 0.5, 0.5, 0.2184], ["Ga", 0.6667, 0.8333, 0.2184], ["Ga", 0.5, 0.0, 0.2184], ["Ga", 0.6667, 0.3333, 0.2184], ["Ga", 0.8333, 0.6667, 0.2184], ["Ga", 0.8333, 0.1667, 0.2184], ["N", 0.1667, 0.6667, 0.2319], ["N", 0.3333, 1.0, 0.2319], ["N", 0.1667, 0.1667, 0.2319], ["N", 0.3333, 0.5, 0.2319], ["N", 0.5, 0.8333, 0.2319], ["N", 0.5, 0.3333, 0.2319], ["N", 0.6667, 0.6667, 0.2319], ["N", 0.8333, 1.0, 0.2319], ["N", 0.6667, 0.1667, 0.2319], ["N", 0.8333, 0.5, 0.2319], ["N", 0.0, 0.8333, 0.2319], ["N", 1.0, 0.3333, 0.2319], ["H", 0.3333, 1.0, 0.2533], ["H", 0.1667, 0.1667, 0.2533], ["H", 0.3333, 0.5, 0.2533], ["H", 0.5, 0.8333, 0.2533], ["H", 0.6667, 0.6667, 0.2533], ["H", 0.6667, 0.1667, 0.2533], ["H", 0.8333, 0.5, 0.2533], ["H", 0.0, 0.8333, 0.2533], ["H", 1.0, 0.3333, 0.2533], ["O", 0.8241, 0.1662, 0.6284], ["Y", 0.7723, 0.5376, 0.7126], ["O", 0.149, 0.6388, 0.8462], ["Sc", 0.5101, 0.3182, 0.6512], ["O", 0.1705, 0.4202, 0.9102], ["O", 0.4971, 0.509, 0.9601], ["Y", 0.2894, 0.9831, 0.6532], ["Sc", 0.3407, 0.5468, 0.9347], ["O", 0.4455, 0.8004, 0.7312], ["Sc", 0.8528, 0.039, 0.6522], ["Y", 0.825, 0.3423, 0.6531], ["O", 0.8051, 0.6191, 0.9599], ["Sc", 0.8702, 0.494, 0.9395], ["Sc", 0.4121, 0.4609, 0.6992], ["O", 0.6587, 0.9893, 0.9119], ["O", 0.1785, 0.0337, 0.7905], ["O", 0.468, 0.8129, 0.8426], ["Sc", 0.6806, 0.68, 0.9396], ["Y", 0.9555, 0.6, 0.8278], ["Sc", 0.5506, 0.9524, 0.7599], ["O", 0.3357, 0.0611, 0.7431], ["O", 0.4, 0.9057, 0.7913], ["O", 0.6976, 0.9616, 0.6858], ["Sc", 0.0736, 0.5646, 0.7636], ["O", 0.1865, 0.3531, 0.9616], ["Sc", 0.713, 0.2501, 0.8761], ["O", 0.5522, 0.2063, 0.9082], ["O", 0.5014, 0.5666, 0.7358], ["O", 0.2288, 0.3909, 0.6771], ["Y", 0.5641, 0.026, 0.8267], ["O", 0.6552, 0.3227, 0.627], ["Y", 0.0766, 0.5129, 0.883], ["O", 0.1673, 0.5052, 0.7318], ["Sc", 0.6064, 0.7651, 0.719], ["O", 0.6956, 0.8941, 0.7525], ["O", 0.2033, 0.6639, 0.6728], ["O", 0.5009, 0.6631, 0.6822], ["O", 0.0217, 0.0953, 0.6823], ["O", 0.0941, 0.8569, 0.6803], ["O", 0.8847, 0.5327, 0.6792], ["O", 0.3253, 0.1766, 0.6281], ["O", 0.1424, 0.7481, 0.741], ["O", 0.2049, 0.9479, 0.9022], ["O", 0.3363, 0.1699, 0.9641], ["Y", 0.4877, 0.323, 0.9386], ["Sc", 0.9859, 0.7907, 0.892], ["Sc", 0.9264, 0.2702, 0.8294], ["O", 0.6475, 0.2305, 0.6858], ["Y", 0.3001, 0.8354, 0.9363], ["O", 0.113, 0.7154, 0.7951], ["Y", 0.5269, 0.7956, 0.8867], ["O", 0.3255, 0.6775, 0.9614], ["Sc", 0.7949, 0.2827, 0.7649], ["O", 0.8504, 0.3253, 0.9136], ["O", 0.8543, 0.4701, 0.7474], ["O", 0.9755, 0.0035, 0.9637], ["O", 0.9322, 0.4023, 0.796], ["O", 0.0826, 0.3355, 0.8566], ["O", 0.9043, 0.2158, 0.7406], ["O", 0.1572, 0.8201, 0.6255], ["Sc", 0.1554, 0.2558, 0.8853], ["Sc", 0.025, 0.6839, 0.6538], ["O", 0.003, 0.4714, 0.9618], ["O", 0.3245, 0.7041, 0.9047], ["Sc", 0.2899, 0.7133, 0.8159], ["O", 0.2551, 0.5769, 0.7859], ["O", 0.9313, 0.7383, 0.8546], ["O", 0.7555, 0.1316, 0.8514], ["O", 0.84, 0.8233, 0.9136], ["Sc", 0.6561, 0.1418, 0.9369], ["O", 0.3952, 0.9369, 0.6888], ["Y", 0.1536, 0.0539, 0.9386], ["O", 0.6815, 0.8303, 0.961], ["Y", 0.6769, 0.6603, 0.6549], ["O", 0.6855, 0.8491, 0.6325], ["O", 0.2832, 0.3144, 0.7838], ["O", 0.5852, 0.4626, 0.6844], ["Y", 0.4931, 0.8393, 0.6573], ["O", 0.8686, 0.4118, 0.8553], ["O", 0.9202, 0.266, 0.6834], ["Sc", 0.2013, 0.516, 0.6475], ["O", 0.0128, 0.1376, 0.9147], ["O", 0.1629, 0.3376, 0.6259], ["O", 0.5162, 0.4843, 0.6304], ["O", 0.8276, 0.1517, 0.9597], ["O", 0.2585, 0.3195, 0.7282], ["Sc", 0.8285, 0.9857, 0.934], ["O", 0.4881, 0.0012, 0.9595], ["Sc", 0.0149, 0.3066, 0.9398], ["Sc", 0.225, 0.8964, 0.7726], ["O", 0.2324, 0.1694, 0.8558], ["O", 0.3131, 0.2422, 0.9087], ["O", 0.0192, 0.5066, 0.6295], ["O", 0.3589, 0.1856, 0.681], ["O", 0.7084, 0.1005, 0.7894], ["Sc", 0.083, 0.3155, 0.7099], ["O", 0.3633, 0.6636, 0.6272], ["O", 0.1555, 0.8628, 0.9614], ["O", 0.5241, 0.6229, 0.9106], ["O", 0.9892, 0.1466, 0.8087], ["O", 0.0342, 0.0212, 0.7409], ["Sc", 0.2335, 0.1591, 0.7536], ["O", 0.8526, 0.6734, 0.6311], ["O", 0.6196, 0.1334, 0.7381], ["O", 0.5144, 0.151, 0.854], ["O", 0.6751, 0.3252, 0.9596], ["O", 0.0108, 0.0377, 0.6294], ["O", 0.4698, 0.985, 0.63], ["Sc", 0.3582, 0.1266, 0.8803], ["Sc", 0.2628, 0.7401, 0.7113], ["Sc", 0.1746, 0.2042, 0.6516], ["O", 0.9918, 0.628, 0.9091], ["Sc", 0.1807, 0.1792, 0.8155], ["O", 0.7926, 0.7497, 0.7022], ["Sc", 0.461, 0.1181, 0.7083], ["Sc", 0.7499, 0.1416, 0.7056], ["Y", 0.8911, 0.0498, 0.7689], ["Sc", 0.9916, 0.9248, 0.7028], ["Sc", 0.3165, 0.4797, 0.759]]}, "structure_after_r2scan": {"lattice_angstrom": [[9.567, 5.524, 0.0], [-9.567, 5.524, 0.0], [0.0, 0.0, 47.559]], "sites_fractional": [["Ga", 0.0052, 0.5031, 0.5903], ["Ga", 0.1656, 0.8338, 0.5875], ["Ga", 0.0013, 0.0057, 0.5912], ["Ga", 0.167, 0.3357, 0.5882], ["Ga", 0.3387, 0.669, 0.5889], ["Ga", 0.3321, 0.1709, 0.5878], ["Ga", 0.5008, 0.5009, 0.5908], ["Ga", 0.6695, 0.838, 0.5922], ["Ga", 0.4978, 0.0014, 0.5909], ["Ga", 0.6665, 0.3341, 0.5889], ["Ga", 0.8376, 0.6703, 0.5927], ["Ga", 0.8319, 0.1674, 0.5896], ["N", 0.17, 0.6675, 0.576], ["N", 0.3333, 0.0032, 0.576], ["N", 0.1653, 0.1685, 0.5755], ["N", 0.3368, 0.5012, 0.5758], ["N", 0.5048, 0.838, 0.577], ["N", 0.5014, 0.3362, 0.5759], ["N", 0.6694, 0.6701, 0.5785], ["N", 0.8334, 0.0012, 0.577], ["N", 0.6646, 0.1663, 0.5764], ["N", 0.8369, 0.5035, 0.5776], ["N", 0.9979, 0.8371, 0.5768], ["N", 0.9987, 0.335, 0.5763], ["Ga", 0.167, 0.6661, 0.5351], ["Ga", 0.334, 0.0006, 0.5352], ["Ga", 0.1658, 0.1663, 0.535], ["Ga", 0.3343, 0.5001, 0.5352], ["Ga", 0.5015, 0.8345, 0.5358], ["Ga", 0.5003, 0.3342, 0.5351], ["Ga", 0.6675, 0.6676, 0.5366], ["Ga", 0.8332, 0.9997, 0.5359], ["Ga", 0.6661, 0.1661, 0.5355], ["Ga", 0.8343, 0.5012, 0.536], ["Ga", 0.9986, 0.8339, 0.5358], ["Ga", 0.9995, 0.3336, 0.5353], ["N", 0.0, 0.5, 0.5219], ["N", 0.1667, 0.8333, 0.5219], ["N", 0.0, 0.0, 0.5219], ["N", 0.1667, 0.3333, 0.5219], ["N", 0.3333, 0.6667, 0.5219], ["N", 0.3333, 0.1667, 0.5219], ["N", 0.5, 0.5, 0.5219], ["N", 0.6667, 0.8333, 0.5219], ["N", 0.5, 0.0, 0.5219], ["N", 0.6667, 0.3333, 0.5219], ["N", 0.8333, 0.6667, 0.5219], ["N", 0.8333, 0.1667, 0.5219], ["Ga", 0.0, 0.5, 0.4807], ["Ga", 0.1667, 0.8333, 0.4807], ["Ga", 0.0, 0.0, 0.4807], ["Ga", 0.1667, 0.3333, 0.4807], ["Ga", 0.3333, 0.6667, 0.4807], ["Ga", 0.3333, 0.1667, 0.4807], ["Ga", 0.5, 0.5, 0.4807], ["Ga", 0.6667, 0.8333, 0.4807], ["Ga", 0.5, 0.0, 0.4807], ["Ga", 0.6667, 0.3333, 0.4807], ["Ga", 0.8333, 0.6667, 0.4807], ["Ga", 0.8333, 0.1667, 0.4807], ["N", 0.1667, 0.6667, 0.4673], ["N", 0.3333, 1.0, 0.4673], ["N", 0.1667, 0.1667, 0.4673], ["N", 0.3333, 0.5, 0.4673], ["N", 0.5, 0.8333, 0.4673], ["N", 0.5, 0.3333, 0.4673], ["N", 0.6667, 0.6667, 0.4673], ["N", 0.8333, 1.0, 0.4673], ["N", 0.6667, 0.1667, 0.4673], ["N", 0.8333, 0.5, 0.4673], ["N", 0.0, 0.8333, 0.4673], ["N", 1.0, 0.3333, 0.4673], ["Ga", 0.1667, 0.6667, 0.4261], ["Ga", 0.3333, 1.0, 0.4261], ["Ga", 0.1667, 0.1667, 0.4261], ["Ga", 0.3333, 0.5, 0.4261], ["Ga", 0.5, 0.8333, 0.4261], ["Ga", 0.5, 0.3333, 0.4261], ["Ga", 0.6667, 0.6667, 0.4261], ["Ga", 0.8333, 1.0, 0.4261], ["Ga", 0.6667, 0.1667, 0.4261], ["Ga", 0.8333, 0.5, 0.4261], ["Ga", 0.0, 0.8333, 0.4261], ["Ga", 1.0, 0.3333, 0.4261], ["N", 0.0, 0.5, 0.4127], ["N", 0.1667, 0.8333, 0.4127], ["N", 0.0, 0.0, 0.4127], ["N", 0.1667, 0.3333, 0.4127], ["N", 0.3333, 0.6667, 0.4127], ["N", 0.3333, 0.1667, 0.4127], ["N", 0.5, 0.5, 0.4127], ["N", 0.6667, 0.8333, 0.4127], ["N", 0.5, 0.0, 0.4127], ["N", 0.6667, 0.3333, 0.4127], ["N", 0.8333, 0.6667, 0.4127], ["N", 0.8333, 0.1667, 0.4127], ["Ga", 0.0, 0.5, 0.3715], ["Ga", 0.1667, 0.8333, 0.3715], ["Ga", 0.0, 0.0, 0.3715], ["Ga", 0.1667, 0.3333, 0.3715], ["Ga", 0.3333, 0.6667, 0.3715], ["Ga", 0.3333, 0.1667, 0.3715], ["Ga", 0.5, 0.5, 0.3715], ["Ga", 0.6667, 0.8333, 0.3715], ["Ga", 0.5, 0.0, 0.3715], ["Ga", 0.6667, 0.3333, 0.3715], ["Ga", 0.8333, 0.6667, 0.3715], ["Ga", 0.8333, 0.1667, 0.3715], ["N", 0.1667, 0.6667, 0.3581], ["N", 0.3333, 1.0, 0.3581], ["N", 0.1667, 0.1667, 0.3581], ["N", 0.3333, 0.5, 0.3581], ["N", 0.5, 0.8333, 0.3581], ["N", 0.5, 0.3333, 0.3581], ["N", 0.6667, 0.6667, 0.3581], ["N", 0.8333, 1.0, 0.3581], ["N", 0.6667, 0.1667, 0.3581], ["N", 0.8333, 0.5, 0.3581], ["N", 0.0, 0.8333, 0.3581], ["N", 1.0, 0.3333, 0.3581], ["H", 0.3333, 1.0, 0.3366], ["H", 0.1667, 0.1667, 0.3366], ["H", 0.3333, 0.5, 0.3366], ["H", 0.5, 0.8333, 0.3366], ["H", 0.6667, 0.6667, 0.3366], ["H", 0.6667, 0.1667, 0.3366], ["H", 0.8333, 0.5, 0.3366], ["H", 0.0, 0.8333, 0.3366], ["H", 1.0, 0.3333, 0.3366], ["Ga", 0.0033, 0.4958, 0.0004], ["Ga", 0.1615, 0.8345, 0.9993], ["Ga", 0.9934, 0.9969, 0.0015], ["Ga", 0.1713, 0.3336, 0.9999], ["Ga", 0.3317, 0.6667, 0.0001], ["Ga", 0.3321, 0.1633, 0.0022], ["Ga", 0.4982, 0.5006, 0.9994], ["Ga", 0.666, 0.8321, 0.9997], ["Ga", 0.4967, 0.9975, 0.9997], ["Ga", 0.6681, 0.3316, 0.9995], ["Ga", 0.8309, 0.6603, 0.9988], ["Ga", 0.8322, 0.162, 0.0001], ["N", 0.1646, 0.6674, 0.013], ["N", 0.3316, 0.9965, 0.0141], ["N", 0.165, 0.1645, 0.0139], ["N", 0.3345, 0.5016, 0.0137], ["N", 0.5, 0.8326, 0.0131], ["N", 0.502, 0.3345, 0.0128], ["N", 0.6665, 0.6647, 0.0128], ["N", 0.8281, 0.9973, 0.0145], ["N", 0.6658, 0.1645, 0.0128], ["N", 0.835, 0.4965, 0.013], ["N", 0.9937, 0.8286, 0.0134], ["N", 0.0005, 0.3281, 0.0134], ["Ga", 0.1665, 0.6672, 0.0542], ["Ga", 0.3331, 0.999, 0.0548], ["Ga", 0.1662, 0.1668, 0.0548], ["Ga", 0.3337, 0.5004, 0.0546], ["Ga", 0.5003, 0.8334, 0.0542], ["Ga", 0.5009, 0.3342, 0.0543], ["Ga", 0.667, 0.6666, 0.0541], ["Ga", 0.8323, 0.9996, 0.055], ["Ga", 0.6665, 0.1663, 0.0542], ["Ga", 0.8337, 0.4998, 0.0542], ["Ga", 0.999, 0.8322, 0.0544], ["Ga", 0.0001, 0.3324, 0.0544], ["N", 0.0, 0.5, 0.0681], ["N", 0.1667, 0.8333, 0.0681], ["N", 0.0, 0.0, 0.0681], ["N", 0.1667, 0.3333, 0.0681], ["N", 0.3333, 0.6667, 0.0681], ["N", 0.3333, 0.1667, 0.0681], ["N", 0.5, 0.5, 0.0681], ["N", 0.6667, 0.8333, 0.0681], ["N", 0.5, 0.0, 0.0681], ["N", 0.6667, 0.3333, 0.0681], ["N", 0.8333, 0.6667, 0.0681], ["N", 0.8333, 0.1667, 0.0681], ["Ga", 0.0, 0.5, 0.1092], ["Ga", 0.1667, 0.8333, 0.1092], ["Ga", 0.0, 0.0, 0.1092], ["Ga", 0.1667, 0.3333, 0.1092], ["Ga", 0.3333, 0.6667, 0.1092], ["Ga", 0.3333, 0.1667, 0.1092], ["Ga", 0.5, 0.5, 0.1092], ["Ga", 0.6667, 0.8333, 0.1092], ["Ga", 0.5, 0.0, 0.1092], ["Ga", 0.6667, 0.3333, 0.1092], ["Ga", 0.8333, 0.6667, 0.1092], ["Ga", 0.8333, 0.1667, 0.1092], ["N", 0.1667, 0.6667, 0.1227], ["N", 0.3333, 1.0, 0.1227], ["N", 0.1667, 0.1667, 0.1227], ["N", 0.3333, 0.5, 0.1227], ["N", 0.5, 0.8333, 0.1227], ["N", 0.5, 0.3333, 0.1227], ["N", 0.6667, 0.6667, 0.1227], ["N", 0.8333, 1.0, 0.1227], ["N", 0.6667, 0.1667, 0.1227], ["N", 0.8333, 0.5, 0.1227], ["N", 0.0, 0.8333, 0.1227], ["N", 1.0, 0.3333, 0.1227], ["Ga", 0.1667, 0.6667, 0.1638], ["Ga", 0.3333, 1.0, 0.1638], ["Ga", 0.1667, 0.1667, 0.1638], ["Ga", 0.3333, 0.5, 0.1638], ["Ga", 0.5, 0.8333, 0.1638], ["Ga", 0.5, 0.3333, 0.1638], ["Ga", 0.6667, 0.6667, 0.1638], ["Ga", 0.8333, 1.0, 0.1638], ["Ga", 0.6667, 0.1667, 0.1638], ["Ga", 0.8333, 0.5, 0.1638], ["Ga", 0.0, 0.8333, 0.1638], ["Ga", 1.0, 0.3333, 0.1638], ["N", 0.0, 0.5, 0.1773], ["N", 0.1667, 0.8333, 0.1773], ["N", 0.0, 0.0, 0.1773], ["N", 0.1667, 0.3333, 0.1773], ["N", 0.3333, 0.6667, 0.1773], ["N", 0.3333, 0.1667, 0.1773], ["N", 0.5, 0.5, 0.1773], ["N", 0.6667, 0.8333, 0.1773], ["N", 0.5, 0.0, 0.1773], ["N", 0.6667, 0.3333, 0.1773], ["N", 0.8333, 0.6667, 0.1773], ["N", 0.8333, 0.1667, 0.1773], ["Ga", 0.0, 0.5, 0.2184], ["Ga", 0.1667, 0.8333, 0.2184], ["Ga", 0.0, 0.0, 0.2184], ["Ga", 0.1667, 0.3333, 0.2184], ["Ga", 0.3333, 0.6667, 0.2184], ["Ga", 0.3333, 0.1667, 0.2184], ["Ga", 0.5, 0.5, 0.2184], ["Ga", 0.6667, 0.8333, 0.2184], ["Ga", 0.5, 0.0, 0.2184], ["Ga", 0.6667, 0.3333, 0.2184], ["Ga", 0.8333, 0.6667, 0.2184], ["Ga", 0.8333, 0.1667, 0.2184], ["N", 0.1667, 0.6667, 0.2319], ["N", 0.3333, 1.0, 0.2319], ["N", 0.1667, 0.1667, 0.2319], ["N", 0.3333, 0.5, 0.2319], ["N", 0.5, 0.8333, 0.2319], ["N", 0.5, 0.3333, 0.2319], ["N", 0.6667, 0.6667, 0.2319], ["N", 0.8333, 1.0, 0.2319], ["N", 0.6667, 0.1667, 0.2319], ["N", 0.8333, 0.5, 0.2319], ["N", 0.0, 0.8333, 0.2319], ["N", 1.0, 0.3333, 0.2319], ["H", 0.3333, 1.0, 0.2533], ["H", 0.1667, 0.1667, 0.2533], ["H", 0.3333, 0.5, 0.2533], ["H", 0.5, 0.8333, 0.2533], ["H", 0.6667, 0.6667, 0.2533], ["H", 0.6667, 0.1667, 0.2533], ["H", 0.8333, 0.5, 0.2533], ["H", 0.0, 0.8333, 0.2533], ["H", 1.0, 0.3333, 0.2533], ["O", 0.8228, 0.1664, 0.6282], ["Y", 0.7679, 0.5153, 0.7103], ["O", 0.1242, 0.6138, 0.8469], ["Sc", 0.5096, 0.3291, 0.6499], ["O", 0.1663, 0.4182, 0.9093], ["O", 0.4969, 0.5066, 0.9597], ["Y", 0.2946, 0.9941, 0.6509], ["Sc", 0.341, 0.5492, 0.9336], ["O", 0.4181, 0.8086, 0.7276], ["Sc", 0.8452, 0.0397, 0.654], ["Y", 0.825, 0.3383, 0.6539], ["O", 0.8052, 0.618, 0.96], ["Sc", 0.8632, 0.488, 0.9398], ["Sc", 0.3933, 0.4443, 0.6995], ["O", 0.66, 0.9935, 0.9112], ["O", 0.1527, 0.0067, 0.7907], ["O", 0.4501, 0.7952, 0.8428], ["Sc", 0.68, 0.6773, 0.9396], ["Y", 0.9311, 0.5753, 0.8282], ["Sc", 0.5199, 0.9426, 0.7596], ["O", 0.2981, 0.0233, 0.7393], ["O", 0.3752, 0.8879, 0.7917], ["O", 0.6767, 0.9459, 0.6864], ["Sc", 0.0527, 0.5402, 0.7637], ["O", 0.1879, 0.3549, 0.9615], ["Sc", 0.6943, 0.2179, 0.8773], ["O", 0.542, 0.1923, 0.909], ["O", 0.4595, 0.5554, 0.7355], ["O", 0.2048, 0.3792, 0.6795], ["Y", 0.5432, 0.0052, 0.8265], ["O", 0.6567, 0.3238, 0.6278], ["Y", 0.0428, 0.4821, 0.8828], ["O", 0.1142, 0.4307, 0.7385], ["Sc", 0.5605, 0.7515, 0.7193], ["O", 0.6536, 0.8684, 0.7538], ["O", 0.2256, 0.6895, 0.6729], ["O", 0.4828, 0.6497, 0.6813], ["O", 0.0173, 0.0811, 0.6829], ["O", 0.1122, 0.8566, 0.6832], ["O", 0.904, 0.5299, 0.6799], ["O", 0.3248, 0.1821, 0.6271], ["O", 0.1165, 0.7233, 0.7413], ["O", 0.1962, 0.9368, 0.9015], ["O", 0.3316, 0.1646, 0.9636], ["Y", 0.4817, 0.3173, 0.938], ["Sc", 0.9776, 0.78, 0.8911], ["Sc", 0.9036, 0.2456, 0.8293], ["O", 0.652, 0.2574, 0.6892], ["Y", 0.3103, 0.8377, 0.9368], ["O", 0.0893, 0.6917, 0.7961], ["Y", 0.5329, 0.7938, 0.8859], ["O", 0.3265, 0.6763, 0.9616], ["Sc", 0.7742, 0.2647, 0.7647], ["O", 0.8453, 0.3171, 0.9138], ["O", 0.8367, 0.4518, 0.7476], ["O", 0.9753, 0.0016, 0.9637], ["O", 0.9114, 0.38, 0.7962], ["O", 0.0609, 0.3112, 0.8564], ["O", 0.8637, 0.1781, 0.7395], ["O", 0.1526, 0.826, 0.6255], ["Sc", 0.1498, 0.2494, 0.8854], ["Sc", 0.0237, 0.6853, 0.6533], ["O", 0.9991, 0.4682, 0.9617], ["O", 0.3388, 0.7093, 0.906], ["Sc", 0.2684, 0.6931, 0.8169], ["O", 0.2412, 0.5641, 0.7864], ["O", 0.9135, 0.7204, 0.8541], ["O", 0.7342, 0.1007, 0.8512], ["O", 0.84, 0.822, 0.9137], ["Sc", 0.6565, 0.1407, 0.9381], ["O", 0.4109, 0.9735, 0.6868], ["Y", 0.1486, 0.0427, 0.9383], ["O", 0.6802, 0.8284, 0.9607], ["Y", 0.6717, 0.6656, 0.6567], ["O", 0.6799, 0.8497, 0.6327], ["O", 0.255, 0.2845, 0.7849], ["O", 0.578, 0.4635, 0.6844], ["Y", 0.477, 0.8319, 0.6579], ["O", 0.8434, 0.3817, 0.855], ["O", 0.8929, 0.2267, 0.6827], ["Sc", 0.2021, 0.5192, 0.6498], ["O", 0.0108, 0.1353, 0.9151], ["O", 0.1698, 0.3461, 0.6266], ["O", 0.5177, 0.4912, 0.6297], ["O", 0.8281, 0.1501, 0.9601], ["O", 0.2481, 0.29, 0.728], ["Sc", 0.8279, 0.9839, 0.934], ["O", 0.4922, 0.9996, 0.9606], ["Sc", 0.0157, 0.3049, 0.9403], ["Sc", 0.1954, 0.8667, 0.7735], ["O", 0.2181, 0.1538, 0.8558], ["O", 0.3071, 0.2339, 0.9083], ["O", 0.0217, 0.5095, 0.6304], ["O", 0.3505, 0.2005, 0.6796], ["O", 0.6835, 0.0822, 0.7889], ["Sc", 0.0561, 0.267, 0.7114], ["O", 0.3566, 0.6605, 0.627], ["O", 0.1578, 0.8586, 0.9611], ["O", 0.5261, 0.6188, 0.9099], ["O", 0.9608, 0.1187, 0.8083], ["O", 0.0082, 0.0115, 0.7409], ["Sc", 0.2078, 0.1318, 0.7545], ["O", 0.8491, 0.672, 0.632], ["O", 0.5927, 0.1292, 0.7389], ["O", 0.5007, 0.1308, 0.8547], ["O", 0.671, 0.3228, 0.9595], ["O", 0.007, 0.0413, 0.6297], ["O", 0.4668, 0.9835, 0.6292], ["Sc", 0.3458, 0.1137, 0.8804], ["Sc", 0.2442, 0.798, 0.7078], ["Sc", 0.1706, 0.2044, 0.652], ["O", 0.9732, 0.6129, 0.9077], ["Sc", 0.1512, 0.1505, 0.8162], ["O", 0.7989, 0.7378, 0.6992], ["Sc", 0.4521, 0.1385, 0.7087], ["Sc", 0.7202, 0.1247, 0.706], ["Y", 0.8537, 0.0206, 0.7693], ["Sc", 0.9865, 0.9115, 0.7036], ["Sc", 0.2822, 0.4479, 0.7601]]}, "definitions": "The barrier for holes is the channel's valence edge less the insulator's, and that for electrons is the insulator's conduction edge less the channel's. By our own rule, the glass's valence edge passes over one filled level for every 20 anions, which in oxides usually puts it 0.2 to 0.7 eV under the highest, and with nitrogen can put it further. Its conduction edge passes over up to as many empty levels that are spread over fewer than ten atoms.", "run_times": ["r²SCAN and HSE06 on the channel's crystal (4 atoms): 11 s on 16 vCPUs (Intel Xeon).", "melt, quench and vibrations of the glass with PET-MAD, 6 runs (100 atoms): 2,417 to 2,823 s each on 4 vCPUs (AMD EPYC).", "r²SCAN relaxation of the glass in the DFT code, 6 runs (100 atoms): 148 to 355 s each on 16 vCPUs (AMD EPYC, Intel Xeon).", "levels of the glass in the DFT code, once with HSE06 and twice with dielectric-dependent PBE0, 6 runs (100 atoms): 226 to 537 s each on 16 vCPUs (AMD EPYC, Intel Xeon).", "melt and quench of the insulator on the channel with PET-MAD, 10 runs (287 atoms): 957 to 1,281 s each on 16 vCPUs (AMD EPYC, Intel Xeon).", "r²SCAN relaxation of the stack in the DFT code, 10 runs (377 atoms): 318 to 1,004 s each on 16 vCPUs (AMD EPYC, Intel Xeon)."]}